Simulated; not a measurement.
{"formula": "Ba2Ag5Au12", "space_group": "R-3m", "property": "optical response and colour of a metal", "method": {"name": "r²SCAN", "program": "dft", "known_error": "In our tests on 21 metals, its reflectance near 633 nm missed the measured one by 4 percentage points in the median, but by 19 to 28 in copper, TiN and AuAl₂, and in an earlier test by 38 in VN."}, "notes": ["The spectrum is that of independent particles, without local fields or spin–orbit coupling. The free electrons' damping isn't calculated, but taken as 0.1 eV. The transitions between bands are smeared by 0.1 eV, and their lifetimes, which would smooth peaks and dips, are left out.", "A reflectance is a flat surface's at normal incidence, and the colour is that of its mirror reflection in daylight. They and ε are means over polarisations. The film is free-standing and has that mean ε, and the sunlight is AM1.5G. The sphere is far smaller than the wavelength, and a value for a range is a mean over photon energy.", "r²SCAN puts the filled d bands of Ag and Au too high, so any transitions from them begin too low, in a true metal by some tenths of an eV.", "The lowest plasmon is taken as the first energy at which ε₁ rises through zero with an ε₂ under 2, or under 5 if that zero is sharp."], "structure": {"cell": {"a": 9.737, "c": 14.16}, "sites": [["Ba", "6c", 0, 0, 0.3452], ["Ag", "6c", 0, 0, 0.0969], ["Ag", "9d", 0.5, 0, 0.5], ["Au", "18f", 0.3014, 0, 0], ["Au", "18h", 0.1652, 0.8348, 0.1784]], "relaxed_in": "r²SCAN", "starting_structure": "a calculated one from the Alexandria database"}, "values": {"unscreened_plasma_energy_of_free_electrons_eV": 4.52, "least_unscreened_plasma_energy_over_polarisations_eV": 3.8, "polarisation_of_plasmon_and_onset": "along c", "lowest_plasmon_eV": null, "interband_onset_eV": null, "reflectance_percent": {"450 nm": 43, "550 nm": 71, "633 nm": 75, "650 nm": 75}, "permittivity_at_633_nm": {"ε1": -13, "ε2": 11}, "interband_ε2": {"0.5 eV": 117, "0.75 eV": 51, "1 eV": 27, "1.25 eV": 20, "1.5 eV": 17, "2 eV": 9.8, "3 eV": 6.1, "5 eV": 5.3}, "plasmonic_quality_−ε1/ε2_at_633_nm": 1.2, "colour_CIELAB": {"L*": 87, "a*": -3, "b*": 24, "C*": 24}, "sunlight_absorbed_by_an_opaque_piece_percent": 30, "daylight_through_a_10_nm_film_percent": 45, "width_of_hyperbolic_range_eV": 0.0, "absorption_of_a_small_sphere_in_water_um2_per_um3": {"400 to 700 nm": 33, "700 to 1350 nm": 4.1}, "mean_interband_ε2_from_800_to_2500_nm": 39}, "ground_state": {"method": "r²SCAN", "program": "dft", "energy_above_hull_meV_per_atom": 22, "magnetic_order": "none"}, "notes_on_the_results": {"notes": ["The free electrons' plasma energy is 4.52 eV (3.8 across c and 5.7 along c). The plasmon is given for light polarised along c, where the crystal conducts best. That polarisation's ε₁ first rises through zero at 6.59 eV, but with an ε₂ of 2.6 that is too damped to count as a plasmon. With such a loss a zero counts only if its width is under a fifth of its energy, and this one's width is 3.08 eV. That polarisation has no plasmon up to 21 eV.", "Up to 8 eV, the mean ε₂ of the transitions between bands has a local peak of 7.1 at 3.4 eV. For light polarised along c, the ε₂ of the transitions between bands is already over 1 at 0.3 eV, the lowest energy that is looked at, so no onset is given.", "At 633 nm, by axis, ε is −13 + 14i across c and −15 + 4.5i along c. Depending on the polarisation, it reflects 70% across c and 87% along c, a contrast of 17 points.", "Between 0.5 and 5 eV, a small sphere of it in water absorbs with its most prominent peak at 2.56 eV, where its cross-section for each volume is 54 μm² per μm³ and ε is −4.0 + 3.7i for the polarisation that absorbs most. By 5 eV that cross-section has risen further, to 78. The sphere's plasmon needs ε₁ near −3.5 and a small ε₂.", "From 3.94 eV to 4.45 eV, ε₁ is negative for one polarisation and positive for another, and that is the widest of several such stretches. But to count as hyperbolic it has to be larger in size than ε₂ in both, and no such range is 0.05 eV wide. Within that stretch it comes nearest at 4.04 eV, where ε is 0.22 + 6.4i across c and −1.9 + 5.5i along c."]}, "run_times": {"this_property": ["r²SCAN single point with independent-particle optics (19 atoms, 175 k-points, 294 bands, k·p interpolation between the k-points): 70 s on 16 vCPUs (Intel Xeon)."]}}